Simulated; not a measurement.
{"property": "binding energies and charge levels of a defect pair", "host": "β-Ga₂O₃", "formula": "Ga2O3", "space_group": "C2/m", "defect": "Li on a site of Ga next to S on a site of O", "symbol": "Li_Ga–S_O", "method": "The defects' values and the gaps are calculated by DFT, and not measured. The main ones are the hybrid HSE06's, with PBE0's and r²SCAN's beside them where those were obtained. The program is the DFT code (and for some runs version 0.2.0), a plane-wave PAW code, at 420 eV, with one mean-value k-point in each supercell. In every functional the cell is held at r²SCAN's lattice, and the host's sites and the distances between them are r²SCAN's. At each charge r²SCAN relaxed many starts in the small cell (sites, bonds made or broken, spins and random moves), and the best of those in the main cell. HSE06 then relaxed the best few at the charges that might be stable, with further starts where a carrier might settle on one atom. PBE0, whose gap is wider, relaxed HSE06's lowest states again. Charged cells have Kumagai and Oba's correction (Phys. Rev. B 89, 195205), by our own code, with the static permittivity. Band edges are the perfect crystal's in the same functional, a hybrid's from a coarse mesh plus r²SCAN's change to a fine one, and they aren't shifted to the measured gap. As a check of the size, r²SCAN's lowest structures were relaxed again in the large cell. There is no spin–orbit coupling, dispersion term or vibrational energy. Each run's spin is collinear and fixed. Open shells with no net spin were tried only on dangling bonds in a covalent crystal, or where some moments had turned over by themselves. Holes on separate anions were mostly tried only with parallel spins, so their net spin is undecided.", "known_error": "Against 60 measured levels of pairs, most of them in Si and none a deep one in an oxide, this method's HSE06 missed by 0.09 eV on average and by at most 0.42, so close levels or spins may be in the wrong order, and 14 of the 60 came out metastable or at or beyond a band's edge. Against 18 measured binding energies HSE06 missed by 0.21 eV on average and by at most 0.74, nearly always binding too strongly. Other functionals' values weren't checked against measurements. Levels in wide-gap oxides and nitrides are probably less sure, since they move with the share of exact exchange. The large cell moved about 95% of r²SCAN's levels and bindings by 0.09 eV or less, though it tends to move a layered host's further. Searching 61 defects again, with three times the random moves, found a lower state in HSE06 for 5 of them, by 0.2 to 0.5 eV, and at 7 of 183 stable charges.", "definitions": "The two parts are nearest neighbours of their kinds of site, except where an atom has left its site and joins them, and an interstitial lies beside its partner or on an atom beside it. A binding energy is the separate parts' energy less the pair's, so it's positive where they attract. At a fixed charge the parts share it in the cheapest way that their counted states allow, which may leave a hole (h⁺) or an electron (e⁻) to the crystal. At a given Fermi level each has its own stable charge, and electrons come and go at that level. A neutral defect is the lowest of its neutral state and its charged ones with their carriers given to the crystal, at the band's edge or self-trapped. Each charge has the lowest sites, shape and spin that were found for it, so a level may join states on unlike sites. Levels are thermodynamic. Stable charges, structures and unlabelled values are HSE06's. A level at or just beyond an edge is of a localised state, and may lie inside the real gap, above all where HSE06's is too narrow. Another functional's values are for the same charges, from its own valence band, and may lie outside its own gap. They're left out where no such state was obtained in it, or its lowest isn't counted. A state isn't counted if a carrier has over 30% of its weight spread on the far half of the atoms, so shallow, hydrogen-like levels are missing, and such a donor or acceptor shows as charged across the gap. Nor is one in which the host breaks down at an extreme charge, by joining its anions with more holes than the parts bring or by further atoms leaving their sites, though most that have a milder charge's shape do count, as do most pairs with v_O at +2. Such states weren't searched in full. A state's energy is its cell's less the perfect cell's, with its electrons exchanged at the valence band's top and no reservoir for its atoms. Its nearest atoms are in Å from its middle. An atom's moment is the spin in its share of the cell, which can be a neighbour's dangling bond's. A small v is a vacancy.", "notes_with_values_in_HSE06_unless_they_name_another_method": ["Some of these results are doubtful; see the notes after them."], "band_gap_eV": {"HSE06": 4.18, "PBE0": 4.9, "r2SCAN": 3.03}, "binding_energies": {"at_fixed_charge": [{"reaction": "Li_Ga(+1) + S_O(+4) + h⁺ → Li_Ga–S_O(+6)", "doubt": "Undecided, since in HSE06 it would move by -1.5 eV with the rearranged states that aren't counted.", "binding_eV": {"HSE06": 6.09}}, {"reaction": "Li_Ga(0) + S_O(+4) → Li_Ga–S_O(+4)", "binding_eV": {"HSE06": 6.43, "PBE0": 6.43, "r2SCAN": 6.09}}, {"reaction": "Li_Ga(0) + S_O(+2) → Li_Ga–S_O(+2)", "binding_eV": {"HSE06": 4.23, "PBE0": 4.23, "r2SCAN": 3.82, "r2SCAN_in_the_large_cell": 3.82}}, {"reaction": "Li_Ga(-2) + S_O(+2) → Li_Ga–S_O(0)", "binding_eV": {"HSE06": 2.29, "PBE0": 2.29, "r2SCAN": 2.31, "r2SCAN_in_the_large_cell": 2.3}}, {"reaction": "Li_Ga(-2) + S_O(0) → Li_Ga–S_O(-2)", "binding_eV": {"HSE06": 0.32, "PBE0": 0.31, "r2SCAN": 0.32, "r2SCAN_in_the_large_cell": 0.3}}], "by_fermi_level_in_HSE06": [{"fermi_level": "the host's own trapped hole's", "reaction": "Li_Ga(+1) + S_O(+4) → Li_Ga–S_O(+6) + e⁻", "doubt": "Undecided, since in HSE06 it would move by -3.1 eV with the rearranged states that aren't counted.", "binding_eV": {"HSE06": 6.09}}, {"fermi_level": "mid-gap", "reaction": "Li_Ga(-2) + S_O(0) → Li_Ga–S_O(+4) + 6 e⁻", "binding_eV": {"HSE06": 2.3}}, {"fermi_level": "the conduction band's bottom", "reaction": "Li_Ga(-2) + S_O(0) → Li_Ga–S_O(-2)", "binding_eV": {"HSE06": 0.32}}], "between_neutral_defects_in_HSE06": {"binding_eV": {"HSE06": 2.44}, "with_their_carriers_in_the_crystal": []}, "further_apart_in_r2SCAN": {"charge": -2, "about": "Some pairings beyond nearest neighbours, on the nearest pair's kinds of site, each relaxed once at its spin, with no search. A negative energy means that it's bound more strongly.", "pairings": [{"sites_apart_Å": 3.3, "energy_above_the_nearest_pair_eV": {"r2SCAN": 0.37}}, {"sites_apart_Å": 3.3, "energy_above_the_nearest_pair_eV": {"r2SCAN": 0.52}}, {"sites_apart_Å": 3.55, "energy_above_the_nearest_pair_eV": {"r2SCAN": 0.36}}, {"sites_apart_Å": 4.29, "energy_above_the_nearest_pair_eV": {"r2SCAN": 0.45}}, {"sites_apart_Å": 4.49, "energy_above_the_nearest_pair_eV": {"r2SCAN": 0.36}}]}}, "stable_charges_in_HSE06": [6, 4, 2, 0, -2], "charge_transition_levels": [{"transition": "(+6/+4)", "above_valence_band_eV": {"HSE06": 0.48, "PBE0": 0.86, "r2SCAN": -0.52}, "below_conduction_band_in_HSE06_eV": 3.71}, {"transition": "(+4/+2)", "above_valence_band_eV": {"HSE06": 2.28, "PBE0": 2.67, "r2SCAN": 1.39}, "below_conduction_band_in_HSE06_eV": 1.9}, {"transition": "(+2/0)", "above_valence_band_eV": {"HSE06": 2.44, "PBE0": 2.83, "r2SCAN": 1.48, "r2SCAN_in_the_large_cell": 1.49}, "below_conduction_band_in_HSE06_eV": 1.74}, {"transition": "(0/-2)", "above_valence_band_eV": {"HSE06": 2.54, "PBE0": 2.92, "r2SCAN": 1.63, "r2SCAN_in_the_large_cell": 1.64}, "below_conduction_band_in_HSE06_eV": 1.65}], "levels_of_metastable_charges_between": [{"transition": "(+4/+3)", "above_valence_band_eV": {"HSE06": 3.0, "r2SCAN": 2.02}, "below_conduction_band_in_HSE06_eV": 1.18}, {"transition": "(+3/+2)", "above_valence_band_eV": {"HSE06": 1.56, "r2SCAN": 0.76}, "below_conduction_band_in_HSE06_eV": 2.62}, {"transition": "(+2/+1)", "above_valence_band_eV": {"HSE06": 2.87, "r2SCAN": 1.73}, "below_conduction_band_in_HSE06_eV": 1.31}, {"transition": "(+1/0)", "above_valence_band_eV": {"HSE06": 2.02, "r2SCAN": 1.22}, "below_conduction_band_in_HSE06_eV": 2.17}, {"transition": "(0/-1)", "above_valence_band_eV": {"HSE06": 2.55, "PBE0": 2.93, "r2SCAN": 1.47, "r2SCAN_in_the_large_cell": 1.48}, "below_conduction_band_in_HSE06_eV": 1.63}, {"transition": "(-1/-2)", "above_valence_band_eV": {"HSE06": 2.53, "PBE0": 2.92, "r2SCAN": 1.79, "r2SCAN_in_the_large_cell": 1.8}, "below_conduction_band_in_HSE06_eV": 1.66}], "parts_alone": {"Li_Ga": {"stable_charges_in_HSE06": [1, 0, -1, -2], "charge_transition_levels": [{"transition": "(+1/0)", "above_valence_band_eV": {"HSE06": 1.05, "PBE0": 1.44, "r2SCAN": 0.24, "r2SCAN_in_the_large_cell": 0.26}, "below_conduction_band_in_HSE06_eV": 3.13}, {"transition": "(0/-1)", "above_valence_band_eV": {"HSE06": 1.34, "PBE0": 1.73, "r2SCAN": 0.61, "r2SCAN_in_the_large_cell": 0.62}, "below_conduction_band_in_HSE06_eV": 2.84}, {"transition": "(-1/-2)", "above_valence_band_eV": {"HSE06": 1.61, "PBE0": 2.0, "r2SCAN": 0.84, "r2SCAN_in_the_large_cell": 0.84}, "below_conduction_band_in_HSE06_eV": 2.57}]}, "S_O": {"stable_charges_in_HSE06": [4, 2, 0], "charge_transition_levels": [{"transition": "(+4/+2)", "above_valence_band_eV": {"HSE06": 1.18, "PBE0": 1.57, "r2SCAN": 0.25, "r2SCAN_in_the_large_cell": 0.26}, "below_conduction_band_in_HSE06_eV": 3.0}, {"transition": "(+2/0)", "above_valence_band_eV": {"HSE06": 1.55, "PBE0": 1.94, "r2SCAN": 0.64, "r2SCAN_in_the_large_cell": 0.64}, "below_conduction_band_in_HSE06_eV": 2.63}], "levels_of_metastable_charges_between": [{"transition": "(+4/+3)", "above_valence_band_eV": {"HSE06": 1.83, "r2SCAN": 0.7}, "below_conduction_band_in_HSE06_eV": 2.35}, {"transition": "(+3/+2)", "above_valence_band_eV": {"HSE06": 0.53, "r2SCAN": -0.2}, "below_conduction_band_in_HSE06_eV": 3.65}, {"transition": "(+2/+1)", "above_valence_band_eV": {"HSE06": 2.06, "PBE0": 2.45, "r2SCAN": 0.9, "r2SCAN_in_the_large_cell": 0.9}, "below_conduction_band_in_HSE06_eV": 2.13}, {"transition": "(+1/0)", "above_valence_band_eV": {"HSE06": 1.05, "PBE0": 1.43, "r2SCAN": 0.38, "r2SCAN_in_the_large_cell": 0.38}, "below_conduction_band_in_HSE06_eV": 3.14}]}}, "states": [{"method": "HSE06", "charge": 6, "stable_for_fermi_levels_eV": [0.0, 0.48], "net_spin_μB": 0, "structure": "One S lies between the sites, with 4 O at 1.47 to 1.51 Å and 1 Li at 2.71 Å. One Li lies between the sites, with 3 O at 1.81 to 1.85 Å, 1 Ga at 2.52 Å and 1 S at 2.71 Å. A 4-fold site of Ga is empty, 1.04 Å from the S and 1.97 Å from the Li. A 4-fold site of O is empty, 2.86 Å from the S and 2.34 Å from the Li. The two empty sites are 1.87 Å apart. Those two atoms are 2.71 Å apart.", "energy_eV": {"HSE06": 3235.872}, "of_which_Kumagai_Oba_correction_eV": 4.775, "nearest_atoms": ["S 1.47 -0.01 -0.39", "Li -1.18 0.01 -0.97", "O 1.21 1.20 0.39", "O 1.25 -1.25 0.37", "O 0.55 -0.02 -1.53", "O 2.94 0.00 -0.70", "O -2.32 1.39 -0.48", "O -2.31 -1.38 -0.51", "Ga -1.00 -1.65 2.90", "Ga -1.01 1.67 2.91", "Ga -3.04 0.00 0.72", "O -1.22 0.01 3.81", "O -2.80 -1.42 2.04", "O -2.84 1.44 2.06", "Ga -2.89 1.51 -2.29", "Ga -2.90 -1.53 -2.30"]}, {"method": "HSE06", "charge": 4, "stable_for_fermi_levels_eV": [0.48, 2.28], "net_spin_μB": 0, "structure": "One Li lies between the sites, with 4 O at 1.77 to 1.95 Å, 1 Ga at 2.36 Å and 1 S at 2.37 Å. One S lies 0.36 Å from a 4-fold site of Ga, with 3 O at 1.52 to 1.56 Å and 1 Li at 2.37 Å. A 3-fold site of O is empty, 3.40 Å from the Li and 1.65 Å from the S. Those two atoms are 2.37 Å apart. Of the host's other atoms, these have drawn together: O–Ga from 3.29 to 2.14 Å. Of the host's other atoms, these have drawn apart: Ga–O from 2.01 to 2.66 Å.", "energy_eV": {"HSE06": 3236.824}, "of_which_Kumagai_Oba_correction_eV": 2.009, "nearest_atoms": ["Li -1.67 -0.50 -0.69", "S 0.51 -0.50 0.23", "O -0.76 -0.53 1.04", "O 0.01 -0.52 -1.24", "O 1.11 -1.93 0.40", "O -2.79 -1.93 -0.39", "O -2.80 0.90 -0.35", "Ga 3.28 1.00 0.84", "Ga -3.42 -0.53 0.88", "Ga -0.50 3.02 -0.01", "Ga -3.27 1.01 -2.17", "O 0.59 1.01 3.08", "Ga -3.27 -2.05 -2.19", "O 3.26 2.48 -0.33"], "next_state_found": {"method": "HSE06", "higher_by_eV": {"HSE06": 0.32}, "net_spin_μB": 0, "structure": "One Li lies between the sites, with 6 O at 1.85 to 2.05 Å, 1 Ga at 2.16 Å and 1 S at 2.16 Å. One S lies 0.57 Å from a 4-fold site of Ga, with 3 O at 1.53 to 1.55 Å and 1 Li at 2.16 Å. A 4-fold site of O is empty, 3.58 Å from the Li and 1.56 Å from the S. Those two atoms are 2.16 Å apart. Of the host's other atoms, these have drawn apart: O–Ga from 1.94 to 2.76 Å and O–Ga from 1.94 to 2.78 Å."}}, {"method": "HSE06", "charge": 3, "stable_for_fermi_levels_eV": null, "net_spin_μB": 1, "structure": "One Li lies between the sites, with 4 O at 1.77 to 1.95 Å, 1 Ga at 2.36 Å and 1 S at 2.38 Å. One S lies 0.39 Å from a 4-fold site of Ga, with 3 O at 1.52 to 1.57 Å and 1 Li at 2.38 Å. A 3-fold site of O is empty, 3.37 Å from the Li and 1.68 Å from the S. Those two atoms are 2.38 Å apart. Of the host's other atoms, these have drawn apart: Ga–O from 2.01 to 2.68 Å. Its largest moments, in μB, are 0.47 on Ga and 0.12 on S.", "energy_eV": {"HSE06": 3239.826}, "of_which_Kumagai_Oba_correction_eV": 1.163}, {"method": "HSE06", "charge": 2, "stable_for_fermi_levels_eV": [2.28, 2.44], "net_spin_μB": 0, "structure": "One Li lies between the sites, with 4 O at 1.77 to 2.13 Å, 1 S at 2.31 Å and 2 Ga at 2.59 Å. One S lies between the sites, with 2 O at 1.58 Å, 1 Li at 2.31 Å and 1 Ga at 2.41 Å. A 6-fold site of Ga is empty, 1.21 Å from the Li and 1.14 Å from the S. A 4-fold site of O is empty, 2.70 Å from the Li and 1.52 Å from the S. The two empty sites are 2.01 Å apart. Those two atoms are 2.31 Å apart.", "energy_eV": {"HSE06": 3241.39}, "of_which_Kumagai_Oba_correction_eV": 0.512, "nearest_atoms": ["Li -1.32 0.00 0.64", "S 0.48 0.00 -0.80", "O 0.06 1.30 -1.59", "O 0.06 -1.30 -1.58", "O -2.48 0.00 -0.70", "O -0.69 1.68 1.28", "O -0.68 -1.68 1.29", "O -2.91 -0.01 2.07", "Ga 2.86 -0.01 -1.16", "Ga 1.10 1.69 2.01", "Ga 1.11 -1.69 2.02", "O 0.87 0.00 2.91", "Ga -2.09 1.58 2.54", "Ga -2.08 -1.59 2.54"], "next_state_found": {"method": "HSE06", "higher_by_eV": {"HSE06": 0.31}, "net_spin_μB": 0, "structure": "One Li lies between the sites, with 3 O at 1.78 to 1.89 Å, 1 S at 2.53 Å and 1 Ga at 2.57 Å. One S lies 0.88 Å from a 3-fold site of O, with 2 O at 1.58 to 1.63 Å, 1 Ga at 2.41 Å and 1 Li at 2.53 Å. A 4-fold site of Ga is empty, 1.12 Å from the Li and 1.45 Å from the S. Those two atoms are 2.53 Å apart. Of the host's other atoms, these have drawn apart: Ga–O from 1.94 to 2.93 Å and O–Ga from 1.94 to 3.08 Å."}}, {"method": "HSE06", "charge": 1, "stable_for_fermi_levels_eV": null, "net_spin_μB": 1, "structure": "One Li lies between the sites, with 4 O at 1.79 to 2.22 Å, 1 S at 2.47 Å and 1 Ga at 2.50 Å. One S lies 0.75 Å from a 3-fold site of O, with 1 O at 1.59 Å, 1 Ga at 2.38 Å and 1 Li at 2.47 Å. A 4-fold site of Ga is empty, 1.25 Å from the Li and 1.22 Å from the S. Those two atoms are 2.47 Å apart. Of the host's other atoms, these have drawn apart: O–Ga from 1.94 to 2.79 Å. Its largest moments, in μB, are 0.65 on S and 0.14 on O.", "energy_eV": {"HSE06": 3244.263}, "of_which_Kumagai_Oba_correction_eV": 0.092}, {"method": "HSE06", "charge": 0, "stable_for_fermi_levels_eV": [2.44, 2.54], "net_spin_μB": 0, "structure": "One S lies 0.57 Å from a 3-fold site of O, with 1 O at 1.70 Å, 2 Ga at 2.28 to 2.55 Å and 1 Li at 2.50 Å. One Li lies between the sites, with 3 O at 1.79 to 1.87 Å, 1 S at 2.50 Å and 1 Ga at 2.61 Å. A 4-fold site of Ga is empty, 1.39 Å from the S and 1.11 Å from the Li. Those two atoms are 2.50 Å apart. Of the host's other atoms, these have drawn apart: O–Ga from 1.94 to 2.71 Å.", "energy_eV": {"HSE06": 3246.28}, "of_which_Kumagai_Oba_correction_eV": 0, "nearest_atoms": ["S -0.41 0.24 -1.21", "Li 0.35 -0.20 1.13", "O 0.58 1.14 -0.15", "O 1.16 -1.62 0.41", "O -1.41 -0.05 1.56", "Ga -0.04 1.61 -2.99", "O 0.48 -1.50 3.11", "O 0.50 1.45 2.99", "Ga 0.05 -1.62 -2.88", "Ga 1.52 -0.02 3.46", "O 2.79 0.02 2.08"], "next_state_found": {"method": "HSE06", "higher_by_eV": {"HSE06": 0.1}, "net_spin_μB": 0, "structure": "One Li lies 0.30 Å from a 6-fold site of Ga, with 5 O at 1.93 to 2.26 Å and 1 S at 2.74 Å. One S lies 0.74 Å from a 3-fold site of O, with 1 O at 1.69 Å, 2 Ga at 2.24 to 2.39 Å and 1 Li at 2.74 Å. Those two atoms are 2.74 Å apart. Of the host's other atoms, these have drawn apart: Ga–O from 1.94 to 2.82 Å."}}, {"method": "HSE06", "charge": -1, "stable_for_fermi_levels_eV": null, "net_spin_μB": 1, "structure": "One S lies 0.35 Å from a 3-fold site of O, with 2 Ga at 2.30 Å, 1 Li at 2.37 Å and 4 O at 2.85 to 2.95 Å. One Li lies 0.81 Å from a 4-fold site of Ga, with 3 O at 1.81 to 1.83 Å and 1 S at 2.37 Å. Those two atoms are 2.37 Å apart. Its largest moments, in μB, are 0.74 on S.", "energy_eV": {"HSE06": 3248.828}, "of_which_Kumagai_Oba_correction_eV": 0.182}, {"method": "HSE06", "charge": -2, "stable_for_fermi_levels_eV": [2.54, 4.18], "net_spin_μB": 0, "structure": "One S lies 0.43 Å from a 3-fold site of O, with 2 Ga at 2.24 Å, 1 Li at 2.28 Å and 2 O at 2.87 to 2.88 Å. One Li lies 0.48 Å from a 4-fold site of Ga, with 3 O at 1.82 to 1.88 Å and 1 S at 2.28 Å. Those two atoms are 2.28 Å apart.", "energy_eV": {"HSE06": 3251.355}, "of_which_Kumagai_Oba_correction_eV": 0.654, "nearest_atoms": ["S -0.51 0.00 -1.02", "Li 0.51 0.00 1.02", "O 1.42 1.57 0.92", "O 1.42 -1.58 0.94", "O -1.09 -0.01 2.01", "Ga 0.23 -1.59 -2.40", "Ga 0.23 1.59 -2.41"], "next_state_found": {"method": "HSE06", "higher_by_eV": {"HSE06": 0.59}, "net_spin_μB": 0, "structure": "One Li lies 0.64 Å from a 6-fold site of Ga, with 3 O at 1.86 to 1.92 Å and 1 S at 2.22 Å. One S lies on a 3-fold site of O, with 2 Ga at 2.13 Å and 1 Li at 2.22 Å. Those two atoms are 2.22 Å apart."}}], "search": {"charges_tried": [-4, -3, -2, -1, 0, 1, 2, 3, 4, 5, 6, 7, 8], "r2SCAN_relaxations_in_the_small_cell": 658, "r2SCAN_relaxations_in_the_main_cell": 68, "HSE06_relaxations": 30}, "host_crystal": {"lattice": "relaxed in r²SCAN", "primitive_cell_Å": ["0.0000 3.0389 0.0000", "-1.3883 0.0000 5.6397", "6.1273 -1.5195 0.0024"], "atoms_Å": ["Ga 0.7000 0.0000 1.6630", "Ga 4.0390 1.5195 3.9792", "Ga 3.9246 0.0000 1.0480", "Ga 0.8144 1.5195 4.5941", "O 1.1667 0.0000 3.4363", "O 3.5723 1.5195 2.2059", "O 2.0360 0.0000 0.3591", "O 2.7030 1.5195 5.2830", "O 5.0319 0.0000 4.2674", "O -0.2929 1.5195 1.3748"], "static_permittivity_in_r2SCAN_xx_yy_zz": [10.2, 10.4, 12.2], "supercells": {"small": {"atoms": 80, "nearest_image_Å": 9.5}, "main": {"atoms": 170, "nearest_image_Å": 12.6, "matrix": [[-2, -2, -1], [-4, 1, 0], [1, -1, -2]], "k_point": [0.23, -0.188, -0.083]}, "large": {"atoms": 340, "nearest_image_Å": 16.3}}}, "notes_on_the_results": {"notes_with_values_in_HSE06_unless_they_name_another_method": ["Li_Ga–S_O(+6) has a charge correction of 4.8 eV, so its energy is less sure.", "Li_Ga–S_O(+6) fits a point charge poorly, so its correction may be off by 0.3 eV, by a rough estimate.", "Li_Ga–S_O(+4) has rearranged so that the S lies 0.36 Å from a site of Ga, so its binding and levels aren't those of a plain pair on nearest sites.", "Li_Ga(+1) has another spin within 0.1 eV, so its spin is undecided.", "Li_Ga(+2) has a state in which atoms of the host have joined or left their sites to take the further holes, which isn't counted. It would lie under the less positive charges for a Fermi level below 1.05 eV.", "S_O(+4) has a charge correction of 2.5 eV, so its energy is less sure.", "S_O(+4) has a state in which atoms of the host have joined or left their sites, which isn't counted, whether the host or a guest holds the further holes. It would lie under the less positive charges for a Fermi level below 1.31 eV. The state that is given lies 0.26 eV above it.", "S_O(+5) has a state in which atoms of the host have joined or left their sites, which isn't counted, whether the host or a guest holds the further holes. It would lie under the less positive charges for a Fermi level below 1.03 eV.", "S_O(+6) has a state in which atoms of the host have joined or left their sites, which isn't counted, whether the host or a guest holds the further holes. It would lie under the less positive charges for a Fermi level below 1.29 eV.", "In HSE06 the host traps a hole by itself, 0.24 eV from the band's edge, so a further one that a defect holds no more than 0.05 eV deeper isn't counted."]}, "run_times": ["search of many r²SCAN relaxations, four at a time, in the small cell, 16 runs (80 atoms): 719 to 2,818 s each on 16 vCPUs (AMD EPYC, Intel Xeon).", "r²SCAN relaxation, in the main cell, 74 runs: 52 to 389 s each on 8 vCPUs (AMD EPYC, Intel Xeon).", "HSE06 band edges, in the primitive cell (10 atoms): 16 s on 32 vCPUs (AMD EPYC).", "r²SCAN band edges, in the primitive cell, 2 runs (10 atoms): 4 to 44 s each on 32 vCPUs (AMD EPYC).", "HSE06 relaxation, in the main cell, 31 runs: 7 to 31 s each on one H100.", "r²SCAN relaxation, in the large cell: 58 s on 32 vCPUs (AMD EPYC).", "r²SCAN relaxation, in the large cell, 6 runs: 6 to 11 s each on one H100.", "PBE0 relaxation, in the main cell, 7 runs: 6 to 11 s each on one H100.", "PBE0 band edges, in the primitive cell (10 atoms): 13 s on 32 vCPUs (AMD EPYC)."]}